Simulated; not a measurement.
{"formula": "FeNiIr2", "space_group": "I-4m2", "property": "relaxed structure and formation energy", "method": {"name": "r²SCAN", "program": "our DFT code", "known_error": "On magnetic metals in our tests, it missed measured formation enthalpies by 0.08 eV per atom and volumes by 2% on average. Its competing phases and elements may have used any of our builds. Put on one zero, their energies agreed within 0.13 meV per atom in nine of ten, but about one magnetic run in fifty ended in another state."}, "notes": ["A learned potential took the relaxation's first steps, and DFT finished it. No distortion of lower symmetry was looked for, except any that an order of spins or orbitals brings, so the crystal may be unstable against one.", "The values with spin–orbit coupling rest on a further run, with no atom moved and the spins started along c. All the others leave it out. In our tests on six compounds, our DFT code and VASP differed by 0.01 eV per atom on average in the coupling's effect on the formation energy.", "The hull is built from a list of measured and predicted phases of these elements, in the same method. Most of those were relaxed by a learned potential and then loosely by DFT, which in a few left the potential's cell as it was.", "In our tests the cohesive energies of 22 transition metals missed by 0.4 eV per atom on average, and a compound carries its elements' errors in proportion.", "The states at the Fermi level are averaged over about 0.1 eV.", "A label such as Ir1 counts that element's sites, in the structure's order.", "The formation energy is relative to ferromagnetic bcc Fe, ferromagnetic fcc Ni and fcc Ir.", "Our list of phases has no other structure of this formula, so none was compared.", "r²SCAN puts the magnetic metals Cr, Fe and Co too low in energy beside many of their compounds, so one that has been made can seem unstable, most of all where that element is among its competing phases. In our tests, the formation energies of CoSb, Co₂P, Zr₂Co, HfCo₂, FeGe, FeSi and Cr₃Si lay about 0.1 to 0.2 eV per atom above measured ones, but those of Pt's alloys with Cr or Fe (CrPt₃, FePt, FePt₃ and Fe₃Pt) lay about as far below.", "r²SCAN can give a metal moments that are too large, or that the real one lacks, and can choose the wrong order."], "values": {"formation_energy_eV_per_atom": -0.067, "energy_above_hull_meV_per_atom": 52, "cohesive_energy_eV_per_atom": 5.96, "band_gap_eV": 0.0, "states_at_fermi_level_per_eV_per_atom": 0.76, "unenhanced_sommerfeld_coefficient_mJ_per_K2_per_mol_of_atoms": 1.78, "density_g_per_cm3": 16.08, "volume_Å3_per_atom": 12.88, "magnetic_order": "ferromagnetic", "kind_of_order_is_decided_in_this_method": true, "net_moment_μB_per_formula_unit": 4.0, "formation_energy_with_spin_orbit_eV_per_atom": -0.078, "band_gap_with_spin_orbit_eV": 0.0, "states_at_fermi_level_with_spin_orbit_per_eV_per_atom": 0.74, "dimensions_of_bonding": 3, "is_polar": false, "nearest_neighbours_Å": {"Fe–Ir": 2.62, "Ni–Ir": 2.62}, "neighbours": {"Fe": "8 Ir (4 at 2.62 and 4 at 2.64 Å) and 4 Ni at 2.64 Å [cuboctahedron]", "Ni": "8 Ir (4 at 2.62 and 4 at 2.64 Å) and 4 Fe at 2.64 Å [cuboctahedron]", "Ir1": "4 Fe at 2.62 Å, 4 Ni at 2.64 Å and 4 Ir at 2.64 Å [cuboctahedron]", "Ir2": "4 Ni at 2.62 Å, 4 Fe at 2.64 Å and 4 Ir at 2.64 Å [cuboctahedron]"}, "shortest_distances_of_other_pairs_Å": {"Fe–Fe": 3.7, "Ni–Ni": 3.7}, "lowest_mixture_of_other_formulas": [{"formula": "FeIr7", "space_group": "Fm-3m", "share_of_atoms": 0.444, "formation_energy_eV_per_atom": -0.071, "structure_is_from": "Alexandria"}, {"formula": "FeNi3", "space_group": "Pm-3m", "share_of_atoms": 0.333, "formation_energy_eV_per_atom": -0.13, "structure_is_from": "the Materials Project"}, {"formula": "FeIr", "space_group": "Pm-3m", "share_of_atoms": 0.222, "formation_energy_eV_per_atom": -0.2, "structure_is_by_analogy": true}], "energy_above_that_mixture_meV_per_atom": 52}, "structure": {"cell": {"a": 3.7, "c": 7.529}, "sites": [["Fe", "2a", 0, 0, 0], ["Ni", "2c", 0, 0.5, 0.25], ["Ir", "2b", 0, 0, 0.5], ["Ir", "2d", 0, 0.5, 0.75]], "relaxed_in": "r²SCAN", "before_relaxation": {"source": "a calculated one from the Alexandria database", "space_group": "I-4m2", "cell": {"a": 3.706, "c": 7.587}, "sites": [["Fe", "2a", 0, 0, 0], ["Ni", "2c", 0, 0.5, 0.25], ["Ir", "2b", 0, 0, 0.5], ["Ir", "2d", 0, 0.5, 0.75]]}}, "run_times": {"relaxation_and_ground_state": ["The learned potential PET-OMat, first guess at the structure, which DFT may not use (4 atoms): 11 s on 4 vCPUs (AMD EPYC).", "Our DFT code, r²SCAN single point, 7 runs: from 7 s (4 atoms, 200 k-points, spin-polarised) to 27 s (8 atoms, 432 k-points, spin-polarised, light settings) on 4 vCPUs (AMD EPYC), summing to 98 s.", "Our DFT code, r²SCAN single point, 5 runs (spin-polarised): from 9 s (8 atoms, 512 k-points, light settings) to 86 s (16 atoms, 1,200 k-points) on 16 vCPUs (AMD EPYC), summing to 2.8 min.", "Our DFT code, r²SCAN relaxation (4 atoms, 800 k-points, spin-polarised, 5 steps): 30 s on 4 vCPUs (Intel Xeon).", "Our DFT code, r²SCAN relaxation, 4 runs (spin-polarised): from 18 s (8 atoms, 400 k-points, 6 steps) to 38 s (16 atoms, 192 k-points, 5 steps) on 16 vCPUs (AMD EPYC), summing to 1.7 min.", "Our DFT code, r²SCAN single point with band energies (4 atoms, 4,800 k-points, bands at 336 k-points, spin-polarised): 17 s on 16 vCPUs (AMD EPYC).", "Our DFT code, r²SCAN single point with density of states (4 atoms, 3,456 k-points, spin-polarised): 18 s on 16 vCPUs (AMD EPYC).", "Our DFT code, r²SCAN+SOC single point with density of states (4 atoms, 3,456 k-points): 39 s on 16 vCPUs (AMD EPYC).", "Together these used 1.7 vCPU-hours."]}}